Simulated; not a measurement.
{"formula": "VRuRh4", "space_group": "Cmmm", "property": "orbital make-up of the electronic states", "method": {"name": "r²SCAN, with Löwdin's projections of the states", "program": "our DFT code", "known_error": "In our tests on 61 crystals, our DFT code and VASP agreed within 0.05 eV on a centre and 1 point on a share nine times in ten, but another choice of orbitals often changes a share by 10 to 60% of itself, and typically moves a centre by 0.1 eV, or by 0.3 for an early metal's d and 0.7 for a metal's p."}, "notes": ["Our DFT code projects the states on free atoms' orbitals, made orthogonal by Löwdin's method, and our own script averages over energy, so counts and shares are approximate.", "A shell's centre is the mean energy of the middle 80% of its filled states, over all its element's atoms, and its marks are the means around their 10% and 90% points. Its count includes its share of the bonds, so a formally empty shell has one too.", "Energies are from the Fermi level, and states are counted down to −12 eV, or −17 for V 3d. A shell may have gaps between its marks, so its centre is a mean and needn't be a level. Weight in a distant band can pull a mark far out, and the centre too.", "Densities of states are of both spins, and are converged to about 5%, except beside narrow peaks and in dips. Those at the Fermi level are averaged over about 0.1 eV, so beside a steep edge they take in its tail.", "The rest of the states lies in shells that aren't named, such as most elements' outer s, or in no orbital, as between the atoms. Most metals' empty p shells aren't projected on, so their neighbours' counts and shares take in part of that weight."], "values": {"filled_shells": {"V 3d": {"electrons_per_atom": 3.7, "centre_eV": -2.23, "lower_mark_eV": -4.9, "upper_mark_eV": -0.4}, "Ru 4d": {"electrons_per_atom": 7.2, "centre_eV": -2.93, "lower_mark_eV": -5.2, "upper_mark_eV": -0.5}, "Rh 4d": {"electrons_per_atom": 8.2, "centre_eV": -2.96, "lower_mark_eV": -5.2, "upper_mark_eV": -0.7}}, "states_at_the_fermi_level_per_eV_per_atom": 0.88, "mean_states_per_eV_per_atom_in_ranges_from_the_fermi_level": {"−1.5 to 0 eV": 1.34, "−0.3 to 0 eV": 1.23, "0 to 0.3 eV": 0.66, "0 to 1.5 eV": 0.96}, "shares_at_the_fermi_level_percent": {"Rh 4d": 64, "Ru 4d": 17, "V 3d": 11, "the rest": 8}, "states_at_the_fermi_level_per_eV_per_atom_of_its_element": {"V 3d": 0.57, "Ru 4d": 0.89, "Rh 4d": 0.84}}, "structure": {"cell": {"a": 3.776, "b": 11.371, "c": 3.782}, "sites": [["V", "2a", 0, 0, 0], ["Ru", "2c", 0.5, 0, 0.5], ["Rh", "4i", 0, 0.3384, 0], ["Rh", "4j", 0, 0.1625, 0.5]], "relaxed_in": "r²SCAN", "starting_structure": "a calculated one from the Alexandria database"}, "ground_state": {"method": "r²SCAN", "program": "our DFT code", "energy_above_hull_meV_per_atom": 46, "magnetic_order": "none"}, "notes_on_the_results": {"notes": ["Within 1.5 eV of the Fermi level the density of states, per eV and atom and averaged over about 0.1 eV, is highest (1.51) at −1.35 eV. Within 1.5 eV of the Fermi level it is lowest (0.61) at +0.25 eV."]}, "run_times": {"this_property": ["Our DFT code, r²SCAN single point with density of states (6 atoms, 900 k-points, 5,508-point k-mesh for the density of states): 19 s on 16 vCPUs (AMD EPYC)."]}}